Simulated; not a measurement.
{"formula": "RaFe2S3", "space_group": "Amm2", "property": "relaxed structure and formation energy", "method": {"name": "r²SCAN", "program": "dft", "known_error": "On compounds other than oxides and halides in our tests, it missed measured formation enthalpies by 0.06 eV per atom and volumes by 1.6% on average."}, "notes": ["DFT took every step of the relaxation. No distortion of lower symmetry was looked for, except any that an order of spins or orbitals brings, so the crystal may be unstable against one.", "The values with spin–orbit coupling rest on a further run, with no atom moved and the spins started along c. All the others leave it out.", "The hull is built from a list of measured and predicted phases of these elements, in the same method. Most of those were relaxed by a learned potential and then loosely by DFT, which in a few left the potential's cell as it was.", "In our tests the cohesive energies of 22 transition metals missed by 0.4 eV per atom on average, and a compound carries its elements' errors in proportion.", "A label such as Ra1 counts that element's sites, in the structure's order.", "The formation energy is relative to bcc Ra, ferromagnetic bcc Fe and orthorhombic S₈.", "Nearly all the compounds of Ra from which the hull is built are copies of like elements' compounds, so a missing competing phase is likelier than usual.", "Radium has no stable isotope, so this crystal is radioactive.", "Its gap is called direct or indirect in the zone of the magnetic cell, which is twice as large as the crystal's primitive cell and folds its bands.", "r²SCAN can choose the wrong magnetic order, or give one to a crystal that really has none."], "caution": "Some of these results are doubtful; see the notes after them.", "structure": {"cell": {"a": 5.309, "b": 8.936, "c": 11.779}, "sites": [["Ra", "2a", 0, 0, 0], ["Ra", "2b", 0.5, 0, 0.3772], ["Fe", "8f", 0.2393, 0.1449, 0.6871], ["S", "2a", 0, 0, 0.5567], ["S", "2b", 0.5, 0, 0.7998], ["S", "4d", 0, 0.2142, 0.3058], ["S", "4e", 0.5, 0.2145, 0.0758]], "relaxed_in": "r²SCAN", "before_relaxation": {"source": "a guess, made by putting other elements into another crystal's structure, with its cell estimated from like compounds, by learned potentials and a fit to DFT's volumes", "space_group": "Cmcm", "cell": {"a": 9.121, "b": 11.305, "c": 5.442}, "sites": [["Ra", "4c", 0, 0.1861, 0.25], ["Fe", "8e", 0.3593, 0, 0], ["S", "4c", 0, 0.6316, 0.25], ["S", "8g", 0.2119, 0.8832, 0.25]]}}, "values": {"formation_energy_eV_per_atom": -1.224, "energy_above_hull_meV_per_atom": 0, "cohesive_energy_eV_per_atom": 4.5, "band_gap_eV": 1.13, "gap_is_direct": false, "least_direct_gap_eV": 1.16, "density_g_per_cm3": 5.16, "volume_Å3_per_atom": 23.28, "magnetic_order": "antiferromagnetic", "kind_of_order_is_decided_in_this_method": true, "net_moment_μB_per_formula_unit": 0.0, "formation_energy_with_spin_orbit_eV_per_atom": -1.222, "band_gap_with_spin_orbit_eV": 1.12, "dimensions_of_bonding": 3, "is_polar": true, "nearest_neighbours_Å": {"Fe–S": 2.27, "Ra–S": 3.38}, "neighbours": {"Ra1": "10 S (8 at 3.39 to 3.55 and 2 at 4.08 Å) and 8 Fe (4 at 4.07 and 4 at 4.11 Å) [2 more S at 4.52 Å]", "Ra2": "10 S (8 at 3.38 to 3.46 and 2 at 4.03 Å) [2 more S at 4.56 Å]", "Fe": "4 S at 2.27 to 2.38 Å and 3 Fe (1 at 2.54, 1 at 2.59 and 1 at 2.77 Å) [FeS₄ tetrahedron, angles 105 to 114°]", "S1": "4 Fe at 2.38 Å and 2 Ra at 3.39 Å", "S2": "4 Fe at 2.31 Å and 2 Ra at 3.55 Å", "S3 and S4": "2 Fe at 2.27 to 2.28 Å (68 to 75° apart) and 4 Ra (3 at 3.38 to 3.46 and 1 at 4.03 to 4.08 Å)"}, "lowest_mixture_of_other_formulas": [{"formula": "Ra7Fe6S14", "space_group": "C2/c", "share_of_atoms": 0.643, "formation_energy_eV_per_atom": -1.548, "structure_is_by_analogy": true}, {"formula": "FeS", "space_group": "P4/nmm", "share_of_atoms": 0.333, "formation_energy_eV_per_atom": -0.55, "structure_is_from": "the Materials Project"}, {"formula": "Fe", "share_of_atoms": 0.024}], "energy_above_that_mixture_meV_per_atom": -46}, "notes_on_the_results": {"notes": ["The crystal's relaxation began in space group Cmcm with 12 atoms in the primitive cell, and didn't keep that symmetry.", "Through its 10 S, each Ra shares faces with 4 Ra, edges with 4 Ra and 8 Fe, and corners with 4 Ra and 8 Fe. Through its 4 S, Fe shares edges with 4 Ra and 3 Fe, and corners with 4 Ra and 2 Fe (Fe–S–Fe 99 to 110°).", "No other structure of this formula was found to lie lower.", "Without a U, the gap in r²SCAN of a compound with moments on an open d shell can be several times too narrow."]}, "run_times": {"relaxation_and_ground_state": ["r²SCAN single point, 7 runs (12 atoms): from 23 s (120 k-points, light settings) to 11 min (120 k-points, spin-polarised, light settings) on 4 vCPUs (Intel Xeon), summing to 18 min.", "r²SCAN single point, 25 runs (spin-polarised): from 19 s (12 atoms, 120 k-points, light settings) to 3.6 min (24 atoms, 64 k-points, light settings) on 16 vCPUs (Intel Xeon), summing to 33 min.", "r²SCAN relaxation, 9 runs: from 24 s (12 atoms, 180 k-points, 3 steps) to 33 min (24 atoms, 75 k-points, spin-polarised, 12 steps) on 16 vCPUs (Intel Xeon), summing to 69 min.", "r²SCAN single point with band energies, 4 runs (24 atoms, spin-polarised): from 60 s (12 k-points, bands at 12 k-points) to 7.2 min (75 k-points, bands at 70 k-points) on 16 vCPUs (Intel Xeon), summing to 17 min.", "r²SCAN+SOC single point with band energies (24 atoms, 12 k-points, bands at 12 k-points): 5.3 min on 16 vCPUs (Intel Xeon).", "Together these used 34 vCPU-hours."]}}